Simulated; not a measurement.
{"formula": "CaBi2HfO6", "space_group": "R3", "property": "point defect", "of": {"defect": "O vacancy", "site": ["O", "9b", 0.0284, 0.7519, 0.6079]}, "method": {"name": "r²SCAN supercell at one k-point, searched from several starting structures in PBEsol, corrected for its size, and set against HSE06's band edges", "program": "VASP 6.6.1, with our DFT code for the band edges and the permittivity, and pydefect 0.10.1 for the correction", "known_error": "Seven anion vacancies' levels were 0.6 eV from measured ones on average; formation energies were 0.5 eV off for Schottky and Frenkel pairs, nearly all in halides, and a like calculation of neutral oxygen vacancies was 0.8 eV off."}, "notes": ["In such a compound of Bi, HSE06's gap may be too wide as well as too narrow, and the levels' depths err with it. The edges' error also passes into the formation energies of charged states, and of those with a shallow or localised carrier.", "The remaining notes are on the crystal's structure and ground state.", "With spin–orbit coupling a gap in r²SCAN is usually too narrow, so it needn't be nearer the real one than the gap without."], "caution": "Some of these results are doubtful; see the notes after them.", "values": {"host_band_gap_eV": 4.29, "stable_charges": [2, 0], "further_charges_may_be_stable": true, "transition_levels": [{"charges": "+2/0", "above_valence_band_eV": 2.61, "below_conduction_band_eV": 1.68}], "formation_energy_with_fermi_level_at_valence_band_top_eV": {"+2": -2.93, "+1": -0.17, "0": 2.29}, "formation_energy_with_fermi_level_in_mid_gap_eV": 1.35, "growth_for_these_energies": {"favours_the_defect": "most", "chemical_potentials_from_elements_at_0_K_eV": {"O": -2.14}, "in_equilibrium_with": ["the phases into which the crystal would decompose, in its place", "elemental Bi", "solid Bi₂O₃ from the Materials Project"]}, "opposite_growth": {"chemical_potentials_from_elements_at_0_K_eV": {"O": -1.1}, "in_equilibrium_with": ["the phases into which the crystal would decompose, in its place", "O₂ gas at 1000 K and 1 bar"], "adds_to_formation_energy_eV": 1.04}, "capture_of_a_carrier": {"charge_before": 0, "captures": "hole", "zero_phonon_line_eV": 2.46, "relaxation_energy_eV": 0.83, "mean_phonon_energy_meV": 41, "huang_rhys_factor": 20.0, "classical_barrier_to_nonradiative_capture_eV": 0.8, "emission_peak_if_radiative_eV": 1.63, "emission_width_at_300_K_eV": 0.53}}, "structure": {"cell": {"a": 5.913, "c": 14.847}, "sites": [["Ca", "3a", 0, 0, 0], ["Bi", "3a", 0, 0, 0.2172], ["Bi", "3a", 0, 0, 0.7148], ["Hf", "3a", 0, 0, 0.5053], ["O", "9b", 0.0123, 0.4195, 0.78], ["O", "9b", 0.0284, 0.7519, 0.6079]], "relaxed_in": "r²SCAN", "starting_structure": "a calculated one from the Alexandria database"}, "ground_state": {"method": "r²SCAN", "program": "our DFT code", "energy_above_hull_meV_per_atom": 54, "magnetic_order": "none"}, "notes_on_the_results": {"notes": ["Charges from +2 to 0 were calculated, in a supercell of 60 atoms whose images lie 10.3 Å apart. There, at one mean-value k-point, away from Γ, VASP relaxed seven defect structures with PBEsol, and then, with r²SCAN, the best at each charge that the defect held. A relaxation stops, often at its first step in the second functional, once it is predicted to gain under 4 meV more in the first or 8 meV in the second, and that gain is counted. One that runs out of steps may have up to 50 meV left. The size correction (after Kumagai and Oba) uses a static permittivity of 24 to 36 by axis. Of two sites it is on the one that is lowest at a charge of +2, by 0.64 eV in PBEsol. Its other charges were started only there, and on another site its levels may differ.", "Aligned by the mean electrostatic potential, HSE06's valence-band top lies 0.50 eV below r²SCAN's, and its conduction-band bottom 0.19 eV above r²SCAN's, whose gap is 3.59 eV with the supercell's settings. These values leave out spin–orbit coupling, which narrows the ground state's gap by 0.59 eV. Unless it is said below, a deep level stays put while those edges move, so its depth changes by that edge's shift.", "The level (+2/0) takes more than one electron at once (negative U), and there the charge +1 lies 0.15 eV higher.", "At a charge of +2, its nearest Hf (at first 2.18 Å away) moves about 0.15 Å outwards, its 2 nearest Bi (at first 2.22 to 2.48 Å away) move by up to 0.3 Å outwards, and its nearest Ca (at first 2.27 Å away) moves about 0.1 Å outwards. At a charge of 0, its nearest Hf (at first 2.18 Å away) moves about 0.15 Å outwards, its 2 nearest Bi (at first 2.22 to 2.48 Å away) move by up to 0.3 Å inwards, and its nearest Ca (at first 2.27 Å away) moves about 0.1 Å outwards.", "These energies put the crystal 54 meV per atom above its competing phases of other formulas, so it is taken as level with them, which narrows the chemical potentials' range or fixes them.", "At a charge of 0 the defect can capture a hole from the valence-band top, which frees 2.46 eV. The atoms then move, by 4.3 amu^½ Å in mass-weighted distance, and give 0.83 eV to phonons, so the emission peaks at 1.63 eV. Of that relaxation, 0.32 eV is the correction for the cell's size, mostly for the ions' polarisation beyond it. The motion and its forces are only those within the cell. By the forces that set off that motion, the phonons' mean energy is 41 meV, and so the Huang–Rhys factor is 20. That makes the band 0.43 eV wide at half its height in the cold, and 0.53 eV at 300 K. The two states' parabolas cross 0.80 eV up, which is the classical barrier to capture without light. Any error in HSE06's gap passes into these energies. This capture is at the level (+1/0), 2.46 eV above the valence-band top and 1.83 eV below the conduction-band bottom. That isn't among the levels above, since the state at a charge of +1 misses being stable by 0.15 eV where it comes nearest. In that state, with one unpaired electron and 55% of the atoms' spin on one Bi, its nearest Hf (at first 2.18 Å away) moves about 0.15 Å outwards, its 2 nearest Bi (at first 2.22 to 2.48 Å away) move about 0.05 Å inwards, and its nearest Ca (at first 2.27 Å away) moves about 0.1 Å outwards. Stiff modes rule the phonons' mean energy, so the Huang–Rhys factor is a lower bound. The hole is taken from its band's edge, though by this method it first traps itself in this crystal, by 0.72 eV, which would lower the zero-phonon line by as much. In our tests in GaN, this method's emission peaks were 0.15 to 0.9 eV too low.", "No run was made at a negative charge, since the search stops where PBEsol shows no level of the defect's own for more electrons, so such a state isn't ruled out.", "O₂ is taken as no richer than at 1000 K and 1 bar, and all else is at 0 K. With the Fermi level less than 1.47 eV above the valence-band top its energy is below zero, so it would form until it had pushed the Fermi level back. No growth is in equilibrium with so unstable a crystal. Its own atoms' chemical potentials are on average 0.05 eV higher than those that are used, and one element's may be many times that, which would shift the formation energies, but not the levels.", "The remaining notes are on the crystal's structure and ground state.", "Without spin–orbit coupling, a wide gap in r²SCAN of an oxide of Bi is typically within about 10% of the measured edge of absorption."]}, "run_times": {"this_property": ["Our DFT code, r²SCAN single point (10 atoms, 4×4×4 k-mesh): 7 s on 4 vCPUs (AMD EPYC).", "Our DFT code, HSE06 single point with band energies (10 atoms, 50 k-points, bands at 2 k-points): 36 s on 16 vCPUs (AMD EPYC).", "Our DFT code, r²SCAN single point with band energies (10 atoms, 5×5×5 k-mesh, bands at 4 k-points): 10 s on 4 vCPUs (AMD EPYC).", "Our DFT code, r²SCAN DFPT Γ-point phonons, permittivity and Born charges with their ground state (10 atoms, 4×4×4 k-mesh, further k-points of its own for the field's response): 26 s on 16 vCPUs (AMD EPYC).", "pydefect, finite-size charge corrections, 9 runs: 2 to 3 s each on 4 vCPUs (AMD EPYC), summing to 21 s.", "Its runs, timed or not, include those on the perfect crystal, and any on an element, but not those behind its hull of competing phases."]}}